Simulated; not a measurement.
{"formula": "CsTlTcCl6", "space_group": "P-31c", "property": "effective masses", "method": {"name": "r²SCAN+rVV10 without spin–orbit coupling or phonons, as the bare bands' conductivity masses, averaged over each edge's carriers at 300 K", "program": "The DFT code and BoltzTraP2 26.3.1"}, "notes": ["A carrier's mass is the harmonic mean over directions.", "The distance to the next band is the least at one k-point, among the states within 0.1 eV of the edge.", "The masses are averaged over magnetic domains.", "Spin–orbit coupling on its heavy atoms can change the masses markedly.", "The moments are held in their order, which a real crystal may have lost at 300 K. Another order, even of nearly the same energy, can halve or double a heavy mass.", "The remaining notes are on the crystal's structure and ground state.", "Without a U, the gap in r²SCAN+rVV10 of a compound with moments on an open d shell can be several times too narrow.", "r²SCAN+rVV10 can choose the wrong magnetic order, or give one to a crystal that really has none."], "caution": "Some of these results are doubtful; see the notes after them.", "values": {"electron_mass_mₑ": 14, "electron_masses_by_direction_mₑ": {"in the ab plane": 13, "along c": 17}, "electron_density_of_states_mass_mₑ": 8.8, "effective_density_of_conduction_states_at_300_K_per_cm3": 6.5e+20, "distance_to_the_next_conduction_band_of_its_spin_eV": 0.0, "hole_mass_mₑ": 13, "hole_masses_by_direction_mₑ": {"in the ab plane": 13, "along c": 14}, "hole_density_of_states_mass_mₑ": 10, "effective_density_of_valence_states_at_300_K_per_cm3": 8.2e+20, "distance_to_the_next_valence_band_of_its_spin_eV": 0.0}, "structure": {"cell": {"a": 7.722, "c": 11.583}, "sites": [["Cs", "2b", 0, 0, 0], ["Tl", "2c", "1/3", "2/3", 0.25], ["Tc", "2d", "2/3", "1/3", 0.25], ["Cl", "12i", 0.0794, 0.4214, 0.6323]], "relaxed_in": "r²SCAN+rVV10", "starting_structure": "a calculated one from the Alexandria database"}, "ground_state": {"method": "r²SCAN+rVV10", "program": "dft", "energy_above_hull_meV_per_atom": 118, "magnetic_order": "antiferromagnetic"}, "notes_on_the_results": {"notes": ["The magnetic cell is twice as large as the crystal's primitive cell. That folds the bands, so the next band can be the same one, brought from another wavevector."], "on_the_method": {"known_error": "We have no test on magnets or on bands as narrow as its electrons' and holes', whose masses depend strongly on the functional, and whose real carriers often hop as small polarons."}}, "run_times": {"this_property": ["r²SCAN+rVV10 single point with band energies, 8 runs (36 atoms, 48 k-points, spin-polarised): from 74 s (bands at 1 k-point) to 5.6 min (bands at 160 k-points) on 16 vCPUs (Intel Xeon), summing to 27 min.", "BoltzTraP2, band interpolation and Boltzmann transport (36 atoms, 24 bands, 294 irreducible k-points): 4 s on 4 vCPUs (Intel Xeon).", "Together these used 7.2 vCPU-hours."]}}